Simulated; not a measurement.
{"material": "amorphous SiO₂/largely crystalline HfO₂ with an oxide layer of 75% Ca and 25% La", "family": "dipole layers between amorphous silica and largely crystalline hafnia", "design": {"dopant": "La", "codopant": "Ca", "share": 75}, "added_cations_1e14_per_cm2": {"Ca": 5.44, "La": 1.81}, "method": "Learned potentials made this structure. NEP89 quenched the two films, and PET-MAD relaxed them, and then, with every mass set to 25 u, melted the middle of the stack at 5000 K, held it at 3200 K for 4.5 ps, cooled it to 1400 K in 9 ps and then to 100 K, and relaxed it. r²SCAN at 500 eV (PAW, Γ point, dipole correction) then relaxed it for up to 12 steps, towards 0.12 eV/Å. Atoms tagged 0 stayed where the potentials put them, and those tagged 2 moved as one body. The undoped stacks' and crystalline oxides' values were calculated beforehand in the DFT code, with the same PAW files. A threshold shift is the vacuum step of a blank, which is the same stack with a layer of HfO₂, less this stack's.", "check_against_measurements": "This method missed its check: for six elements, differences between mean shifts were 0.32 V off, where 0.25 was allowed and predicting no change gives 0.44. That supports a large change's direction, and not its size. The other quantities are unchecked. No measured shift was compared for Ca.", "limits": "There is no silicon channel, gate metal or fixed charge, and the layer was put at the interface by hand. The potentials have no explicit long-range electrostatics. PET-MAD's energies favour large dipoles more than r²SCAN's do, so it probably exaggerates differences between layers. The slab's free faces can set its gap. The melt's height is fixed by an assumed volume for each oxide, which the added thickness mostly repeats.", "note": "This is one small glass. Its step scatters from glass to glass by 0.6 to 1.2 V, depending on the layer, so only the mean of many is a prediction. A state's shares are as the DFT code divides it among the atoms, and another division would give other shares.", "zero_of_the_shifts": "The blank only adds HfO₂ to HfO₂, which should shift nothing, yet its vacuum step lies 0.26 ± 0.05 V from that of the stack with no layer, for an unknown cause. So the zero of these shifts is unsure by about that much, and those from the blank were mostly more negative than the measured ones.", "threshold_shift_of_all_cells_V": {"mean": -0.811, "standard_error": 0.077, "cells": 128, "mean_from_the_stack_with_no_layer": -0.547}, "r2SCAN": {"vacuum_step_hafnia_less_silica_eV": -1.455, "slab_gap_eV": 3.958, "highest_filled_state_shares": {"O": 0.94, "Si": 0.04, "Hf": 0.0, "La": 0.0, "Ca": 0.02}, "lowest_empty_state_shares": {"O": 0.34, "Si": 0.0, "Hf": 0.34, "La": 0.31, "Ca": 0.01}, "threshold_shift_V": -0.451, "largest_force_left_eV_per_angstrom": 0.544, "dopants": {"Ca": {"effective_coordination_number": 4.62, "oxygen_bond_angstrom": 2.319, "share_of_its_oxygens_on_Si": 0.46, "share_of_its_oxygens_on_Hf": 0.69}, "La": {"effective_coordination_number": 5.61, "oxygen_bond_angstrom": 2.46, "share_of_its_oxygens_on_Si": 0.1, "share_of_its_oxygens_on_Hf": 1.0}}, "Si_O_Si_bridges": 42, "oxygens_on_one_Si": 12, "O_O_bonds": 0}, "structure_from_the_learned_potentials": {"cell_angstrom": [10.5, 10.5, 29.0], "elements": "O O O O O Si O Si O O O O Si O Si O Si O Si O O O O Si O Si Si Si O Si O O O Si O Si Si O Si Si O O Si O O Si O Si O O O O O O O Si Si O O O O Si O O O O O O Si O O Si O Hf O O O O Hf Hf O O Hf O O Hf O O Hf O Hf O O O O O Hf O Hf O O O O O O O Hf O O O Hf Hf Hf O O Hf O Hf Hf O O O Hf Hf Hf O O O O O O Hf Hf Hf O O Hf O O O O O O Hf La O Ca O Ca Ca La O Ca O Ca O O O Ca O O", "tags": "00010111010101100110000000010110111000000010110111001100010111111011110112222121121122112121222212112222122121122112121222111122211211121111121211111111111111111", "positions_angstrom": [[1.98, 3.914, 7.977], [7.871, 2.614, 8.095], [5.545, 5.747, 6.599], [6.109, 8.483, 12.824], [4.013, 0.08, 6.019], [1.949, 3.125, 10.85], [3.533, 3.476, 10.618], [10.407, 10.457, 15.53], [9.98, 6.447, 5.217], [9.94, 9.325, 14.441], [4.756, 4.007, 8.367], [6.502, 0.489, 12.092], [0.583, 4.335, 8.707], [6.7, 9.168, 10.275], [2.301, 9.541, 12.291], [0.914, 9.46, 8.957], [7.845, 2.907, 6.48], [1.794, 3.223, 12.449], [1.966, 0.161, 9.578], [8.814, 4.104, 5.959], [8.344, 1.584, 5.645], [6.611, 7.559, 8.276], [1.002, 4.284, 5.563], [5.262, 9.753, 6.635], [1.362, 9.98, 6.443], [8.335, 0.04, 6.167], [10.143, 5.045, 6.058], [9.878, 8.765, 12.91], [5.351, 8.254, 6.012], [7.312, 4.447, 11.44], [9.581, 4.725, 14.177], [2.798, 0.661, 8.271], [9.812, 7.138, 12.99], [6.974, 9.396, 11.843], [7.118, 3.036, 12.244], [9.176, 7.733, 5.856], [5.084, 4.227, 6.797], [10.095, 8.07, 7.152], [2.203, 3.553, 6.389], [0.196, 9.522, 7.508], [6.27, 3.27, 6.229], [4.989, 9.603, 8.222], [6.94, 1.764, 11.221], [9.394, 0.018, 7.422], [8.353, 1.59, 10.421], [4.959, 3.613, 9.906], [2.123, 1.965, 6.084], [3.097, 7.412, 14.21], [8.56, 9.322, 12.165], [5.814, 4.773, 10.781], [6.756, 10.362, 6.506], [8.835, 9.25, 5.238], [9.264, 10.186, 16.673], [2.889, 8.016, 12.699], [10.26, 2.956, 8.879], [2.582, 0.539, 6.671], [6.294, 7.138, 6.729], [2.764, 9.899, 10.76], [7.734, 7.048, 6.048], [1.943, 7.498, 15.333], [8.35, 4.186, 10.217], [8.794, 6.031, 13.658], [4.565, 7.601, 9.977], [0.687, 9.304, 12.158], [1.559, 1.629, 10.29], [10.331, 5.324, 7.66], [5.8, 2.238, 10.147], [1.113, 4.446, 10.253], [8.751, 2.802, 9.405], [7.692, 5.634, 12.442], [3.7, 4.014, 5.981], [5.636, 8.475, 9.227], [5.061, 4.602, 19.524], [1.707, 7.35, 22.255], [5.204, 0.667, 23.783], [10.456, 0.98, 21.956], [5.203, 3.474, 23.721], [5.102, 5.544, 16.782], [8.707, 2.1, 22.25], [7.679, 0.938, 16.584], [3.227, 10.12, 18.394], [1.704, 0.667, 23.778], [3.284, 3.522, 19.649], [0.192, 7.303, 18.185], [5.208, 8.727, 23.729], [5.207, 7.351, 22.259], [0.815, 10.268, 19.0], [1.644, 2.213, 20.145], [3.457, 10.016, 23.354], [1.785, 7.779, 20.205], [10.458, 10.018, 23.352], [6.627, 10.305, 17.892], [3.456, 0.981, 21.963], [8.707, 5.914, 23.78], [5.202, 5.913, 23.782], [6.96, 8.759, 21.777], [2.797, 3.962, 13.954], [10.456, 6.233, 21.96], [10.447, 8.65, 19.65], [5.276, 7.405, 20.023], [1.705, 5.914, 23.776], [3.456, 6.234, 21.96], [1.703, 3.474, 23.715], [6.956, 6.235, 21.967], [3.608, 2.516, 17.988], [3.45, 3.504, 21.765], [10.454, 4.763, 23.345], [8.829, 10.088, 19.633], [10.456, 8.754, 21.774], [8.647, 2.459, 20.041], [10.404, 1.422, 19.387], [3.452, 4.764, 23.346], [5.205, 2.099, 22.253], [10.484, 1.517, 15.123], [4.307, 2.908, 14.463], [6.958, 10.017, 23.358], [5.12, 2.113, 20.127], [1.705, 2.099, 22.247], [7.119, 9.036, 19.522], [1.709, 8.725, 23.724], [8.705, 3.475, 23.719], [10.451, 3.505, 21.762], [3.103, 9.204, 16.506], [9.934, 3.503, 15.784], [3.609, 8.618, 19.664], [8.741, 7.445, 20.152], [6.954, 3.508, 21.767], [6.956, 0.985, 21.969], [8.708, 8.726, 23.732], [3.529, 7.656, 17.828], [5.251, 9.932, 19.885], [6.954, 4.764, 23.351], [6.771, 3.286, 19.579], [4.895, 0.843, 18.386], [6.409, 2.316, 17.808], [8.711, 0.668, 23.78], [5.889, 6.158, 18.426], [1.892, 4.845, 19.144], [1.664, 3.858, 15.545], [8.067, 2.839, 15.88], [4.212, 0.355, 16.278], [3.465, 8.757, 21.773], [7.542, 4.963, 18.775], [8.707, 7.353, 22.26], [2.024, 5.875, 17.128], [4.251, 8.297, 14.971], [9.144, 7.437, 16.639], [3.521, 5.863, 13.827], [2.108, 1.757, 16.562], [4.832, 0.674, 14.04], [9.923, 5.16, 19.376], [2.82, 0.05, 13.383], [4.872, 6.809, 11.855], [10.495, 2.414, 17.706], [6.465, 8.402, 15.11], [10.075, 5.092, 17.024], [1.365, 10.092, 16.143], [6.814, 0.176, 15.085], [5.899, 3.694, 15.962], [7.136, 7.717, 17.888], [7.975, 6.755, 14.843]]}, "structure_after_r2SCAN": {"cell_angstrom": [10.5, 10.5, 29.0], "elements": "O O O O O Si O Si O O O O Si O Si O Si O Si O O O O Si O Si Si Si O Si O O O Si O Si Si O Si Si O O Si O O Si O Si O O O O O O O Si Si O O O O Si O O O O O O Si O O Si O Hf O O O O Hf Hf O O Hf O O Hf O O Hf O Hf O O O O O Hf O Hf O O O O O O O Hf O O O Hf Hf Hf O O Hf O Hf Hf O O O Hf Hf Hf O O O O O O Hf Hf Hf O O Hf O O O O O O Hf La O Ca O Ca Ca La O Ca O Ca O O O Ca O O", "tags": "00010111010101100110000000010110111000000010110111001100010111111011110112222121121122112121222212112222122121122112121222111122211211121111121211111111111111111", "positions_angstrom": [[1.98, 3.914, 7.977], [7.871, 2.614, 8.095], [5.545, 5.747, 6.599], [6.164, 8.502, 12.816], [4.013, 0.08, 6.019], [1.885, 3.081, 10.831], [3.472, 3.333, 10.559], [9.873, 10.28, 15.442], [9.98, 6.447, 5.217], [9.5, 9.316, 14.215], [4.756, 4.007, 8.367], [6.538, 0.485, 12.073], [0.583, 4.335, 8.707], [6.577, 9.205, 10.236], [2.237, 9.342, 12.299], [0.914, 9.46, 8.957], [7.845, 2.907, 6.48], [1.715, 3.143, 12.427], [1.954, 0.15, 9.586], [8.814, 4.104, 5.959], [8.344, 1.584, 5.645], [6.611, 7.559, 8.276], [1.002, 4.284, 5.563], [5.262, 9.753, 6.635], [1.362, 9.98, 6.443], [8.335, 0.04, 6.167], [10.143, 5.045, 6.058], [9.721, 8.66, 12.773], [5.351, 8.254, 6.012], [7.211, 4.439, 11.391], [9.264, 4.674, 14.03], [2.798, 0.661, 8.271], [9.544, 7.062, 12.968], [6.959, 9.398, 11.771], [7.082, 3.037, 12.209], [9.176, 7.733, 5.856], [5.084, 4.227, 6.797], [10.095, 8.07, 7.152], [2.203, 3.553, 6.389], [0.196, 9.522, 7.508], [6.27, 3.27, 6.229], [4.989, 9.603, 8.222], [6.945, 1.757, 11.195], [9.394, 0.018, 7.422], [8.37, 1.611, 10.418], [4.902, 3.537, 9.884], [2.123, 1.965, 6.084], [3.069, 7.254, 14.092], [8.56, 9.253, 11.85], [5.715, 4.713, 10.741], [6.756, 10.362, 6.506], [8.835, 9.25, 5.238], [8.728, 9.996, 16.554], [2.944, 7.852, 12.557], [10.26, 2.956, 8.879], [2.582, 0.539, 6.671], [6.294, 7.138, 6.729], [2.707, 9.93, 10.837], [7.734, 7.048, 6.048], [1.768, 7.49, 15.014], [8.3, 4.213, 10.203], [8.478, 6.032, 13.641], [4.539, 7.525, 9.935], [0.642, 9.04, 12.166], [1.473, 1.595, 10.266], [10.331, 5.324, 7.66], [5.783, 2.185, 10.125], [1.098, 4.443, 10.256], [8.746, 2.828, 9.405], [7.42, 5.68, 12.381], [3.7, 4.014, 5.981], [5.583, 8.442, 9.205], [4.317, 4.684, 19.455], [0.937, 7.393, 22.043], [4.434, 0.71, 23.571], [9.686, 1.023, 21.744], [4.433, 3.517, 23.509], [3.851, 5.33, 16.692], [7.937, 2.142, 22.038], [7.371, 1.076, 16.567], [2.594, 10.21, 18.001], [0.934, 0.71, 23.566], [2.669, 3.469, 19.435], [-0.543, 7.197, 17.902], [4.438, 8.77, 23.517], [4.438, 7.394, 22.048], [0.326, 10.147, 19.101], [0.793, 2.349, 19.901], [2.687, 10.058, 23.142], [1.044, 7.682, 19.984], [9.688, 10.06, 23.14], [6.2, 10.386, 17.78], [2.686, 1.024, 21.751], [7.937, 5.957, 23.568], [4.432, 5.956, 23.571], [6.19, 8.802, 21.566], [2.522, 3.889, 14.038], [9.686, 6.276, 21.749], [9.733, 8.49, 19.376], [4.396, 7.474, 19.883], [0.935, 5.956, 23.564], [2.686, 6.277, 21.748], [0.933, 3.517, 23.504], [6.186, 6.278, 21.756], [3.018, 2.46, 17.799], [2.68, 3.546, 21.554], [9.684, 4.806, 23.133], [8.206, 10.087, 19.458], [9.686, 8.797, 21.563], [7.94, 2.564, 19.873], [9.578, 1.126, 19.356], [2.682, 4.807, 23.135], [4.435, 2.142, 22.042], [9.891, 1.381, 15.106], [4.069, 2.873, 14.405], [6.188, 10.06, 23.147], [4.452, 2.167, 19.918], [0.935, 2.142, 22.035], [6.379, 9.004, 19.308], [0.94, 8.768, 23.512], [7.935, 3.518, 23.507], [9.681, 3.548, 21.55], [2.746, 9.214, 16.106], [9.461, 3.382, 15.541], [2.772, 8.78, 19.419], [7.92, 7.522, 19.9], [6.184, 3.551, 21.556], [6.186, 1.027, 21.757], [7.938, 8.769, 23.52], [2.983, 7.72, 17.648], [4.532, 9.953, 19.596], [6.184, 4.807, 23.14], [6.044, 3.438, 19.361], [4.366, 0.841, 18.081], [5.846, 2.357, 17.651], [7.941, 0.711, 23.568], [4.712, 6.267, 18.18], [1.349, 4.839, 18.871], [1.21, 3.696, 15.511], [7.563, 2.967, 15.729], [3.937, 0.299, 16.059], [2.695, 8.8, 21.561], [6.549, 5.025, 18.223], [7.938, 7.396, 22.048], [1.309, 5.977, 16.846], [4.185, 8.089, 14.942], [8.013, 6.486, 17.069], [3.393, 5.692, 13.735], [1.312, 1.545, 16.814], [4.63, 0.743, 13.902], [9.637, 4.541, 19.297], [2.632, -0.311, 13.608], [4.947, 6.774, 11.836], [9.54, 2.075, 17.644], [6.44, 8.619, 15.126], [9.583, 4.765, 16.982], [0.868, 9.956, 15.979], [6.545, 0.38, 15.025], [5.457, 3.842, 15.914], [6.126, 7.706, 17.689], [7.632, 6.636, 14.868]]}, "run_times": ["melt and quench of 2 cells with the learned potential PET-MAD, 64 runs (161 atoms): 1,942 to 5,912 s each on 4 vCPUs (AMD EPYC, Intel Xeon).", "r²SCAN relaxation, 128 runs (161 atoms): 113 to 760 s each on 16 vCPUs (AMD EPYC, Intel Xeon).", "HSE06 single point, 4 runs (161 atoms): 579 to 783 s each on 16 vCPUs (AMD EPYC, Intel Xeon)."]}